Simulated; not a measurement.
{"formula": "Fe2PtO6", "space_group": "Pnnm", "property": "altermagnetism and spin splitting", "method": {"name": "r²SCAN+U (U = 2.5 eV on Fe)", "program": "dft", "known_error": "Its classing of a given order agreed with a second analysis for all 137 antiferromagnets in our tests, so it is as sure as the calculated order and structure."}, "notes": ["The values leave out spin–orbit coupling.", "The remaining notes are on the crystal's structure and ground state.", "r²SCAN+U can choose the wrong magnetic order, or give one to a crystal that really has none."], "caution": "The crystal's structure or ground state is in some doubt; see the notes after the results.", "values": {"is_altermagnet": false, "largest_spin_moment_within_a_sphere_μB": 3.63, "best_other_order_less_best_altermagnet_meV_per_magnetic_atom": -2.6}, "structure": {"cell": {"a": 4.49, "b": 5.178, "c": 8.356}, "sites": [["Fe", "4e", 0, 0, 0.1894], ["Pt", "2c", 0, 0.5, 0], ["O", "4g", 0.2014, 0.1634, 0], ["O", "8h", 0.2432, 0.6695, 0.166]], "relaxed_in": "r²SCAN+U (U = 2.5 eV on Fe)", "starting_structure": "a calculated one from the Alexandria database"}, "ground_state": {"method": "r²SCAN+U", "program": "dft", "energy_above_hull_meV_per_atom": 120, "magnetic_order": "antiferromagnetic"}, "notes_on_the_results": {"notes": ["In the calculated order, spins are opposed in all of the Fe–Fe pairs at 3.17 Å and in all at 3.57 Å. The real crystal's pattern can be another.", "It isn't an altermagnet, since an inversion takes one spin's atoms to the other's, which makes the two spins' bands the same at every k-point. Of the orders that were searched, the best altermagnet lies within 4 meV per Fe of it, which is too close to rank.", "The remaining notes are on the crystal's structure and ground state.", "The crystal comes out as a metal with its U, which suits insulators: a U favours moments, and an order of charges or orbitals that would open a gap can be missed."]}}